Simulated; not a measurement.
{"subject": "Diffusion of one Mn adatom at a close-packed step of Nb(110)", "series": ["Adatoms at a close-packed step of Nb(110), in which the adatom changes", "Mn adatoms at a close-packed step of metals' bcc (110) faces, in which the substrate's metal changes"], "substrate": "The cell has Nb₈₀ and one adatom, in 11.33 × 12.24 Å at 90°, and is 25.0 Å high. It was cut from the bcc crystal (a = 3.271 Å in PBEsol), with close-packed rows along x, and its lowest 40 atoms are held. The slab is the vicinal (5 4 1) face, whose straight steps have no kinks and lie only four or five rows apart. The clean slab was relaxed in each semilocal method, also from one random shake, which found nothing lower by over 0.02 eV. No other reconstruction was tried, whatever the real face does.", "method": {"PBEsol": "Plane-wave PAW in the DFT code, with a cutoff of 420 eV (the middle of a smooth one), 3 × 3 k-points centred on Γ, Gaussian smearing of 0.15 eV extrapolated to zero, and a dipole correction. Spin is collinear, with a free moment. Each site and saddle is converged to 0.03 eV/Å on DFT's own forces, and each saddle's DFT curvature along its path is negative or nearly zero, unless a doubt says otherwise. Forces had an SCF tolerance of 1e-6 eV an atom, which is looser than the default. Each energy had the default, and the program's search for lower electronic states. In a magnetic slab that search keeps the order of the slab's moments.", "r²SCAN+rVV10": "Converged in the same way at its own lattice constant (+0.7%), with a cutoff of 510 eV. PBEsol's points didn't give its barriers, so it had a search of its own, from those paths.", "RPBE": "Converged in the same way at its own lattice constant (+1.8%), with a cutoff of 420 eV. Its points began at PBEsol's, and it had no search of its own for other sites or paths.", "search": "The learned potential PET-OMat-S v1.0.0, corrected to this case's 230 PBEsol points, proposed the structures. From 26 unlike places it found 5 sites and traced 8 paths between sites, and 3 exchanges with one surface atom, of which DFT followed the lowest if it came within about 0.6 eV of the hops. Every energy here is DFT's, but which sites a saddle joins, and the stability of each point in other directions, rest on that corrected potential.", "left_out": "The energies have no zero-point or thermal part, and no spin–orbit coupling. The cell is neutral, and the surface has no defects but those named."}, "known_errors": ["Against 5 measured barriers along steps, r²SCAN+rVV10's median error is 35% (0.27 eV), and against 10 measured Ehrlich–Schwoebel barriers it is 0.15 eV (120% of their mean size), with 0.68 eV the worst. PBEsol's are 39% and 136%, and RPBE's 30% and 98%. Always guessing the median measured value would err by 18% and 0.05 eV (44%), so both miss our marks. It was noticed afterwards that one measured descent probably counts from a trap at the step's brink. Counted so, r²SCAN+rVV10's median error falls to 0.10 eV (85%), which still misses. Real steps have kinks, at which descent can be easier. On flat faces, mostly of metals, r²SCAN+rVV10's barriers have a median error of 26% against 87 measurements, which misses our mark of 20%.", "Against 26 measured adsorption energies of metal atoms, nearly all on metals, r²SCAN+rVV10's median error is 26% (0.53 eV; always guessing the measured median gives 15%), and it binds too strongly in 21. That misses our mark of 10%.", "A harder search from other starts, begun on another potential, was made for 7 random cases of this sort (1 slower one had not ended, and may do worse). It changed none of 27 barriers by over 0.03 eV, and 1 more had a value in only one of the searches. Rearranged structures are only met by chance, and it met one over 0.1 eV below the usual search's lowest in none of those cases.", "In 4 random cases at steps, one more layer with a finer k-mesh and more vacuum changed barriers by a mean of 0.02 eV (4% of their mean size) and at most 0.05 eV, and adsorption energies by a mean of 0.01 eV (1% or less of their mean size) and at most 0.01 eV. It changed one case's Ehrlich–Schwoebel barriers by more, from +0.09 to -0.06 eV by a hop, and from -0.07 to -0.16 by exchange. Wider terraces weren't tried. "], "meanings": "An adsorption energy is from the clean slab and the free atom, and is negative where the atom binds. The terrace's hop runs along the step, between the first and second rows behind the edge's own. A barrier for descending counts from the lowest site at the brink, or from the terrace's if the brink has none. An Ehrlich–Schwoebel barrier is the descent's saddle less that of the terrace's hop. In an exchange the adatom takes the place of an atom of the edge, and pushes it out to the step's foot. Exchange on the terrace and along the foot isn't covered, though on some (100) faces it is the terrace's easier move.", "doubts": ["Some of these results are doubtful; see the notes after them."], "energies_eV": {"barrier for hopping on the terrace": {"PBEsol": 0.241, "RPBE": 0.202}, "barrier for hopping along the step's foot": {"PBEsol": 0.363, "r²SCAN+rVV10": 0.251, "RPBE": 0.285}, "barrier for descending by a hop": {"PBEsol": 0.93, "RPBE": 0.741}, "Ehrlich–Schwoebel barrier, by a hop": {"PBEsol": 0.704, "RPBE": 0.579}, "barrier for descending by exchange": {"PBEsol": 0.257, "RPBE": 0.586}, "Ehrlich–Schwoebel barrier, by exchange": {"PBEsol": 0.032, "RPBE": 0.424}, "energy at the step's foot, from the terrace": {"PBEsol": -0.805, "RPBE": -0.616}, "adsorption energy at the step's foot": {"PBEsol": -4.117, "r²SCAN+rVV10": -3.65, "RPBE": -3.169}, "adsorption energy in the rearranged structure": {"PBEsol": -4.201}}, "not_found": ["r²SCAN+rVV10 has no barrier for hopping on the terrace, as it didn't converge on the starting site.", "r²SCAN+rVV10 has no barrier for descending by a hop, as it didn't converge on the starting site."], "agreement_between_methods": ["The barrier for hopping along the step's foot spans 0.112 eV among these 3 methods, or 37% of their mean size.", "The adsorption energy at the step's foot spans 0.948 eV among these 3 methods, or 26% of their mean size.", "Of descent by a hop and descent by exchange, descent by exchange is lower in PBEsol and RPBE.", "They agree on the sign of each energy that more than one of them gives."], "rates_per_second": {"about": "At 25, 100, 250 and 400 °C, for crossing one copy of that saddle from the site that its barrier counts from, by transition-state theory with no tunnelling or recrossing. Every method takes PBEsol's prefactors, which treat the adatom alone, on a held slab, as a quantum harmonic oscillator. The prefactors haven't been checked against measurements, and an error of 0.1 eV in a barrier changes a rate 49-fold at 25 °C and 5.6-fold at 400 °C.", "hopping on the terrace": {"prefactor": "2.1e12, 2.1e12, 2.0e12, 2.0e12 (from vibrations of 1.9, 3.0 and 4.6 THz at the site, and 2.8 and 4.5 THz across the saddle)", "PBEsol": "1.7e8, 1.1e9, 9.8e9, 3.2e10", "RPBE": "7.9e8, 3.8e9, 2.3e10, 6.3e10", "fastest_over_slowest": "4.6, 3.4, 2.4, 2"}, "hopping along the step's foot": {"prefactor": "3.3e12, 3.3e12, 3.3e12, 3.3e12 (from vibrations of 2.7, 3.5 and 4.4 THz at the site, and 3.3 and 3.9 THz across the saddle)", "PBEsol": "2.4e6, 4.1e7, 1.0e9, 6.3e9", "r²SCAN+rVV10": "1.9e8, 1.3e9, 1.3e10, 4.3e10", "RPBE": "5.0e7, 4.7e8, 5.9e9, 2.4e10", "fastest_over_slowest": "78, 33, 12, 6.9"}, "descending by a hop": {"prefactor": "2.3e12, 2.3e12, 2.3e12, 2.3e12 (from vibrations of 2.2, 3.0 and 4.1 THz at the site, and 2.6 and 4.3 THz across the saddle)", "PBEsol": "4.4e-4, 6.4e-1, 2.5e3, 2.5e5", "RPBE": "6.9e-1, 2.3e2, 1.7e5, 6.6e6", "fastest_over_slowest": "1.6e3, 3.6e2, 66, 26"}, "descending by exchange": {"prefactor": "2.1e12, 2.1e12, 2.0e12, 2.0e12 (assumed to be that for hopping on the terrace, so these rates may be tenfold off or more)", "PBEsol": "9.3e7, 6.9e8, 6.8e9, 2.4e10", "RPBE": "2.6e2, 2.5e4, 4.6e6, 8.4e7", "fastest_over_slowest": "3.6e5, 2.8e4, 1.5e3, 2.9e2"}}, "sites_and_saddles_in_PBEsol": {"terrace site": {"nearest_neighbours_A": "1 Nb at 2.54, 1 Nb at 2.57, 1 Nb at 2.90, 1 Nb at 3.01", "distance_beyond_the_edge's_row_A": -3.91, "height_over_the_edge's_row_A": 2.01, "most_displaced_atom_of_the_slab": "Nb, by 0.10 Å", "adatom's_Bader_charge_e": -0.15, "adatom's_Hirshfeld_moment_muB": 3.71, "cell's_moment_muB": 3.38, "change_in_the_work_function_eV": -0.22, "atoms_around_the_adatom_A": "Mn 0.00 0.00 0.00; Nb 1.03 0.92 -2.13; Nb -0.91 -1.75 -1.64; Nb -1.82 0.90 -2.07; Nb 1.90 -1.70 -1.60; Nb 0.04 -0.82 -4.08"}, "saddle on the terrace": {"energy_over_the_terrace_site_eV": 0.241, "nearest_neighbours_A": "1 Nb at 2.51, 1 Nb at 2.55", "distance_beyond_the_edge's_row_A": -3.87, "height_over_the_edge's_row_A": 2.08, "most_displaced_atom_of_the_slab": "Nb, by 0.16 Å", "adatom's_Bader_charge_e": -0.1, "adatom's_Hirshfeld_moment_muB": 3.92, "cell's_moment_muB": 3.64, "change_in_the_work_function_eV": -0.24, "adatom's_rough_share_of_the_motion_along_the_path": 0.96, "atoms_around_the_adatom_A": "Mn 0.00 0.00 0.00; Nb -0.43 0.99 -2.27; Nb 0.55 -1.78 -1.75; Nb -2.24 -1.66 -1.65; Nb 2.37 0.89 -2.11; Nb -3.23 0.93 -2.17; Nb 3.36 -1.72 -1.69"}, "site at the brink": {"energy_over_the_terrace_site_eV": 0.015, "nearest_neighbours_A": "1 Nb at 2.44, 1 Nb at 2.54, 1 Nb at 2.84", "distance_beyond_the_edge's_row_A": -1.16, "height_over_the_edge's_row_A": 1.89, "most_displaced_atom_of_the_slab": "Nb, by 0.16 Å", "adatom's_Bader_charge_e": -0.2, "adatom's_Hirshfeld_moment_muB": 3.44, "cell's_moment_muB": 2.83, "change_in_the_work_function_eV": -0.14, "atoms_around_the_adatom_A": "Mn 0.00 0.00 0.00; Nb -0.78 -1.65 -1.63; Nb 1.07 1.03 -2.05; Nb -1.76 1.01 -1.99; Nb 2.01 -1.49 -1.56; Nb 0.14 -0.77 -4.00"}, "saddle of the descent by a hop": {"energy_over_the_terrace_site_eV": 0.945, "nearest_neighbours_A": "1 Nb at 2.59, 1 Nb at 2.60", "distance_beyond_the_edge's_row_A": 1.02, "height_over_the_edge's_row_A": 1.86, "most_displaced_atom_of_the_slab": "Nb, by 0.06 Å", "adatom's_Bader_charge_e": -0.01, "adatom's_Hirshfeld_moment_muB": 4.22, "cell's_moment_muB": 3.9, "change_in_the_work_function_eV": -0.22, "adatom's_rough_share_of_the_motion_along_the_path": 0.94, "atoms_around_the_adatom_A": "Mn 0.00 0.00 0.00; Nb 1.47 0.65 -2.03; Nb -1.45 0.65 -2.06; Nb 0.46 -1.26 -3.72; Nb 0.45 3.15 -2.38; Nb -0.47 1.39 -4.37; Nb -2.39 -1.27 -3.79; Nb -2.40 3.18 -2.41"}, "saddle of the descent by exchange": {"energy_over_the_terrace_site_eV": 0.273, "nearest_neighbours_A": "1 Nb at 2.12, 1 Nb at 2.45, 1 Nb at 2.49", "distance_beyond_the_edge's_row_A": -0.87, "height_over_the_edge's_row_A": 0.84, "most_displaced_atom_of_the_slab": "Nb, by 1.01 Å, with its neighbours 1 Mn at 2.12, 1 Nb at 2.52 Å", "adatom's_Bader_charge_e": -0.53, "adatom's_Hirshfeld_moment_muB": 1.17, "cell's_moment_muB": 0.97, "change_in_the_work_function_eV": 0.0, "adatom's_rough_share_of_the_motion_along_the_path": 0.61, "atoms_around_the_adatom_A": "Mn 0.00 0.00 0.00; Nb -0.40 -2.01 -0.55; Nb 1.49 1.64 -1.04; Nb -1.49 1.65 -1.11; Nb 2.40 -1.04 -0.60; Nb 0.44 -0.30 -2.82; Nb -3.30 -0.93 -0.68; Nb -2.39 -0.25 -2.98; Nb 1.48 -2.96 -2.42"}, "site at the step's foot": {"energy_over_the_terrace_site_eV": -0.805, "nearest_neighbours_A": "1 Nb at 2.45, 2 Nb at 2.71, 1 Nb at 2.81", "distance_beyond_the_edge's_row_A": 2.55, "height_over_the_edge's_row_A": -0.18, "most_displaced_atom_of_the_slab": "Nb, by 0.10 Å", "adatom's_Bader_charge_e": -0.25, "adatom's_Hirshfeld_moment_muB": 3.31, "cell's_moment_muB": 2.68, "change_in_the_work_function_eV": -0.01, "atoms_around_the_adatom_A": "Mn 0.00 0.00 0.00; Nb 1.02 0.67 -2.13; Nb -0.86 2.56 -0.24; Nb -0.83 -2.02 -1.60; Nb -1.86 0.64 -2.01; Nb 1.89 2.46 -0.29; Nb 1.99 -1.97 -1.57"}, "saddle along the step's foot": {"energy_over_the_terrace_site_eV": -0.442, "nearest_neighbours_A": "1 Nb at 2.46, 2 Nb at 2.71", "distance_beyond_the_edge's_row_A": 2.64, "height_over_the_edge's_row_A": -0.08, "most_displaced_atom_of_the_slab": "Nb, by 0.15 Å", "adatom's_Bader_charge_e": -0.17, "adatom's_Hirshfeld_moment_muB": 3.63, "cell's_moment_muB": 2.94, "change_in_the_work_function_eV": -0.03, "adatom's_rough_share_of_the_motion_along_the_path": 0.95, "atoms_around_the_adatom_A": "Mn 0.00 0.00 0.00; Nb -0.45 0.75 -2.30; Nb 0.62 -1.97 -1.75; Nb 0.50 2.64 -0.39; Nb 2.39 0.70 -2.08; Nb -2.18 -1.91 -1.67; Nb -2.24 2.55 -0.41; Nb -3.26 0.71 -2.17"}, "rearranged structure": {"energy_over_the_terrace_site_eV": -0.889, "nearest_neighbours_A": "1 Nb at 2.25, 1 Nb at 2.43, 1 Nb at 2.65, 1 Nb at 2.66, 1 Nb at 2.68", "distance_beyond_the_edge's_row_A": -0.01, "height_over_the_edge's_row_A": -0.23, "most_displaced_atom_of_the_slab": "Nb, by 2.25 Å, with its neighbours 1 Mn at 2.25, 1 Nb at 2.61, 1 Nb at 2.74 Å", "adatom's_Bader_charge_e": -0.64, "adatom's_Hirshfeld_moment_muB": 0.0, "change_in_the_work_function_eV": -0.12, "atoms_around_the_adatom_A": "Mn 0.00 0.00 0.00; Nb 0.50 -2.10 0.65; Nb 0.85 0.78 -2.14; Nb 2.64 0.00 0.26; Nb -1.08 -1.86 -1.57; Nb -1.00 2.48 -0.16; Nb -2.73 0.01 0.19; Nb -1.98 0.80 -2.15; Nb 1.83 -1.83 -1.58; Nb 1.78 2.56 -0.16"}}, "clean_surface": {"work_function_eV": {"PBEsol": 4.31, "r²SCAN+rVV10": 4.35, "RPBE": 4.05}, "largest_Hirshfeld_moment_of_an_atom_muB": {"PBEsol": 0.0, "r²SCAN+rVV10": 0.54, "RPBE": 0.13}}, "free_atom": {"moment_muB": {"PBEsol": 5.0, "r²SCAN+rVV10": 5.0, "RPBE": 5.0}}, "notes_on_the_results": {"doubts": ["The search in PBEsol and r²SCAN+rVV10 ended with a site or path that DFT hadn't converged and that might change a barrier.", "The search met a structure in which the atom has gone beneath the surface, or displaced or reacted with its atoms, and which is 0.08 eV lower in PBEsol. So any barriers are those of a metastable adatom. In PBEsol that structure is the exchange's end.", "The separate search in r²SCAN+rVV10 gave a lower barrier for hopping along the step's foot. Its saddle isn't quite PBEsol's, so the difference may be a missed path's, and not the functional's.", "The clean slab is magnetic in r²SCAN+rVV10 (up to 0.54 μB on an atom) and RPBE (up to 0.13 μB on an atom), but not in PBEsol. That magnetism may be an error of the functional, which its values then carry."]}, "run_times": ["r²SCAN+rVV10 relaxation of a bulk metal in the DFT code (1 atoms): 10 s on 8 vCPUs (AMD EPYC).", "r²SCAN+rVV10 relaxation of a clean slab (80 atoms): 3,319 s on 16 vCPUs (AMD EPYC).", "PBEsol relaxation of a bulk metal in the DFT code (1 atoms): 8 s on 8 vCPUs (AMD EPYC).", "PBEsol relaxation of a clean slab, 2 runs (80 atoms): 284 to 636 s each on 16 vCPUs (AMD EPYC).", "search for sites and paths on the learned potential PET-OMat-S v1.0.0 (81 atoms): 394 s on 8 vCPUs (AMD EPYC).", "PBEsol single points that steer the search in the DFT code, 11 runs (81 atoms): 14 to 19 s each on one H100.", "search for sites and paths on the learned potential PET-OMat-S v1.0.0, corrected to the DFT points so far, 10 runs (81 atoms): 377 to 3,445 s each on 8 vCPUs (AMD EPYC, Intel Xeon).", "PBEsol points that settle a minimum, and its search for lower states, in the DFT code, 10 runs (81 atoms): 52 to 139 s each on one H100.", "PBEsol points that settle a saddle, and its search for lower states, in the DFT code, 20 runs (81 atoms): 44 to 229 s each on one H100.", "search for sites and paths on the learned potential PET-OMat-S v1.0.0, corrected to the DFT points so far, 15 runs (81 atoms): 405 to 5,657 s each on 16 vCPUs (AMD EPYC, Intel Xeon).", "PBEsol single point of a clean slab, with the search for lower states, in the DFT code (80 atoms): 527 s on 16 vCPUs (AMD EPYC).", "PBEsol states of a free atom in the DFT code (1 atoms): 10 s on 8 vCPUs (AMD EPYC).", "PBEsol single points for the adatom's vibrations in the DFT code, 6 runs (81 atoms): 34 to 43 s each on one H100.", "r²SCAN+rVV10 single point of a clean slab, with the search for lower states, in the DFT code (80 atoms): 101 s on one H100.", "r²SCAN+rVV10 states of a free atom in the DFT code (1 atoms): 39 s on 8 vCPUs (AMD EPYC).", "r²SCAN+rVV10 points that settle a minimum, and its search for lower states, in the DFT code, 22 runs (81 atoms): 122 to 387 s each on one H100.", "r²SCAN+rVV10 points that settle a saddle, and its search for lower states, in the DFT code, 30 runs (81 atoms): 66 to 631 s each on one H100.", "r²SCAN+rVV10 single points that steer the search in the DFT code, 26 runs (81 atoms): 28 to 75 s each on one H100.", "RPBE relaxation of a bulk metal in the DFT code (1 atoms): 8 s on 8 vCPUs (AMD EPYC).", "RPBE relaxation of a clean slab, 2 runs (80 atoms): 337 to 969 s each on 16 vCPUs (AMD EPYC).", "RPBE single point of a clean slab, with the search for lower states, in the DFT code (80 atoms): 1,396 s on 16 vCPUs (AMD EPYC).", "RPBE states of a free atom in the DFT code (1 atoms): 13 s on 8 vCPUs (AMD EPYC).", "RPBE points that settle a minimum, and its search for lower states, in the DFT code, 3 runs (81 atoms): 72 to 107 s each on one H100.", "RPBE points that settle a saddle, and its search for lower states, in the DFT code, 5 runs (81 atoms): 68 to 228 s each on one H100."]}